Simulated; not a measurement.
{"formula": "C6H4F2O", "space_group": "P2_12_12_1", "property": "relaxed structure and formation energy", "method": {"name": "r²SCAN+rVV10", "program": "dft", "known_error": "On molecular and organic crystals with hydrogen in our tests, none with a Hubbard U, it put 14 formation energies 0.1 eV per atom below their measured enthalpies, and made volumes 5% too small, on average. Its competing phases and elements may have used any of our builds. Put on one zero, their energies agreed within 0.13 meV per atom in nine of ten, but about one magnetic run in fifty ended in another state."}, "notes": ["The hull is built from a list of measured and predicted phases of these elements, in the same method. Most of those were relaxed by a learned potential and then loosely by DFT, which in a few left the potential's cell as it was.", "The formation energy leaves out zero-point energy, which matters with so much hydrogen.", "The cohesive energy is relative to free atoms, and not to free molecules.", "An organic compound can lie far above the hull and still keep, since its bonds change only over high barriers.", "The groups are judged by their atoms' distances, and leave out bonds to metals.", "A label such as C1 counts that element's sites, in the structure's order.", "The formation energy is relative to graphite, H₂ molecules, O₂ molecules and F₂ molecules.", "Our list of phases has no other structure of this formula, so none was compared.", "In a crystal of molecules, the gap in r²SCAN+rVV10 was typically 35 to 45% narrower than by G₀W₀ in our tests."], "structure": {"cell": {"a": 4.859, "b": 10.002, "c": 10.41}, "sites": [["C", "4a", 0.0659, 0.0658, 0.4296], ["C", "4a", 0.0816, 0.8133, 0.314], ["C", "4a", 0.1237, 0.4668, 0.0391], ["C", "4a", 0.1204, 0.3417, 0.0953], ["C", "4a", 0.2252, 0.0907, 0.7796], ["C", "4a", 0.2382, 0.9669, 0.8374], ["H", "4a", 0.0914, 0.7147, 0.2717], ["H", "4a", 0.0652, 0.111, 0.71], ["H", "4a", 0.2259, 0.2348, 0.4831], ["H", "4a", 0.2727, 0.2684, 0.0673], ["O", "4a", 0.0486, 0.1875, 0.4865], ["F", "4a", 0.0532, 0.8712, 0.8064], ["F", "4a", 0.1832, 0.5016, 0.4509]], "relaxed_in": "r²SCAN+rVV10", "before_relaxation": {"source": "a measured one from the Crystallography Open Database", "space_group": "P2_12_12_1", "cell": {"a": 4.929, "b": 10.175, "c": 10.916}, "sites": [["C", "4a", 0.0775, 0.0667, 0.4296], ["C", "4a", 0.0833, 0.8215, 0.3158], ["C", "4a", 0.106, 0.4697, 0.0395], ["C", "4a", 0.1077, 0.348, 0.0946], ["C", "4a", 0.2288, 0.0844, 0.7813], ["C", "4a", 0.2364, 0.9637, 0.8387], ["H", "4a", 0.091, 0.735, 0.271], ["H", "4a", 0.099, 0.099, 0.723], ["H", "4a", 0.211, 0.223, 0.484], ["H", "4a", 0.233, 0.286, 0.072], ["O", "4a", 0.0649, 0.1858, 0.4866], ["F", "4a", 0.0555, 0.8694, 0.8079], ["F", "4a", 0.2083, 0.5009, 0.4521]]}}, "values": {"formation_energy_eV_per_atom": -0.475, "energy_above_hull_meV_per_atom": 311, "cohesive_energy_eV_per_atom": 5.11, "band_gap_eV": 4.5, "gap_is_direct": false, "least_direct_gap_eV": 4.57, "density_g_per_cm3": 1.71, "volume_Å3_per_atom": 9.73, "magnetic_order": "none", "covalent_groups_of_non_metals_per_formula_unit": {"C6H4F2O": 1}, "dimensions_of_bonding": 0, "is_polar": false, "nearest_neighbours_Å": {"H–O": 0.98, "C–H": 1.08, "C–F": 1.35, "C–O": 1.36}, "neighbours": {"C1": "1 O at 1.36 Å and 2 C at 1.39 Å", "C2, C4 and C5": "1 H at 1.08 Å and 2 C at 1.38 to 1.39 Å (C–C–C 118 to 121°)", "C3 and C6": "1 F at 1.35 Å and 2 C at 1.38 to 1.39 Å", "H1, H2 and H4": "1 C at 1.08 Å", "H3": "1 O at 0.98 Å, facing 1 O at 1.78 Å (O–H···O 167°)", "O": "1 H at 0.98 Å and 1 C at 1.36 Å", "F1 and F2": "1 C at 1.35 Å"}, "lowest_mixture_of_other_formulas": [{"formula": "(H3O)(HF)F", "space_group": "P2_1/c", "share_of_atoms": 0.538, "formation_energy_eV_per_atom": -1.46, "structure_is_from": "the Materials Project"}, {"formula": "C", "share_of_atoms": 0.462}], "energy_above_that_mixture_meV_per_atom": 311}, "measured": ["Measured at 200 K: a = 4.929 Å, b = 10.175 Å and c = 10.916 Å (Manana et al., Zeitschrift für Kristallographie - New Crystal Structures, 2020; COD 8104914). The relaxed volume is 7.6% smaller. In the measured cell, the relaxed fractional coordinates put every atom but H within 0.13 Å of its measured place, and every H within 0.27 Å. A measured place of H is often rough, above all where it was found with X-rays, which hardly see H and put it too near the atom that it is bonded to.", "Measured: volume 10.53 Å³/atom (200 K, diffraction).", "Measured: volume 10.61 Å³/atom (298 K, diffraction)."], "notes_on_the_results": {"notes": ["DFT reaches this structure both by itself and after a learned potential has taken the relaxation's first steps. No distortion of lower symmetry was looked for, except any that an order of spins or orbitals brings, so the crystal may be unstable against one.", "Its volume ends 8% smaller than in the measured structure from which it began. The calculation leaves out thermal and zero-point expansion.", "The strongest bonds, judged by their lengths, form separate C₆H₄OF₂ groups, and the shortest contact between those is H–O at 1.78 Å. Between atoms other than H it is O–O at 2.75 Å.", "The relaxed crystal is itself among the listed phases, and the Materials Project or the COD lists a sample in its space group.", "No moments survive from a start with parallel spins.", "The band gap is indirect, from a point near k = (0.32, 0.22, 0) to Γ. The least direct gap lies at Γ. Here k is in the reciprocal axes of the conventional cell."]}, "run_times": {"relaxation_and_ground_state": ["The learned potential PET-MAD, first guess at the structure, which DFT may not use (52 atoms): 28 s on 4 vCPUs (AMD EPYC).", "r²SCAN+rVV10 single point, 2 runs (52 atoms, spin-polarised): 11 s (24 k-points) and 15 s (16 k-points) on 16 vCPUs.", "r²SCAN+rVV10 relaxation, 5 runs (52 atoms): from 17 s (24 k-points, 2 steps) to 40 s (16 k-points, 15 steps) on 16 vCPUs (Intel Xeon), summing to 2.5 min.", "r²SCAN+rVV10 single point with band energies, 3 runs (52 atoms, 24 k-points): from 11 s (bands at 10 k-points) to 42 s (bands at 59 k-points) on 16 vCPUs (Intel Xeon), summing to 78 s.", "Together these used 70 vCPU-minutes."]}}